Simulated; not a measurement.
{"formula": "CuMg2InS4", "space_group": "I-42m", "property": "large polarons", "method": {"name": "r²SCAN, by Fröhlich's model and Feynman's solution of it, from the band masses, the Born charges and the vibrations at Γ", "program": "dft", "known_error": "In our tests on six simple semiconductors and halides, the electrons' coupling lay within 20% of the value that follows from measurements in five (listed by Devreese, arXiv:cond-mat/0004497) and was half of it in CuCl (whose measured phonon we took from memory), and holes, edges of d or f bands and compounds of Pb, Bi or Po weren't tested."}, "notes": ["Spin–orbit coupling is left out. Where an edge is made of the levels of In, other than s levels, it can change that carrier's mass severalfold, and the other values change with the mass.", "Masses are in electron masses, at the polar phonons' energy from each band edge, and α is the Fröhlich coupling. The model leaves out short-range forces, which can trap a carrier whatever its α.", "The remaining notes are on the crystal's structure and ground state.", "r²SCAN puts Cu's and Ag's filled d levels too high, so such a compound's gap is typically 0.6 to 1.1 eV too narrow, and can close."], "values": {"electron_frohlich_coupling": 0.507, "electron_polaron_binding_meV": 22, "electron_polaron_mass_m_e": 0.26, "hole_frohlich_coupling": 1.57, "hole_polaron_binding_meV": 69, "hole_polaron_mass_m_e": null, "mean_longitudinal_polar_phonon_meV": 43}, "structure": {"cell": {"a": 5.609, "c": 11.159}, "sites": [["Cu", "2a", 0, 0, 0], ["Mg", "4d", 0, 0.5, 0.25], ["In", "2b", 0, 0, 0.5], ["S", "8i", 0.2385, 0.2385, 0.1223]], "relaxed_in": "r²SCAN", "starting_structure": "a calculated one, made by putting other elements into a structure from the Materials Project or the Crystallography Open Database and relaxing it with the learned potential PET-OMat"}, "ground_state": {"method": "r²SCAN", "program": "dft", "energy_above_hull_meV_per_atom": 28, "magnetic_order": "none"}, "notes_on_the_results": {"notes": ["ε∞ is 5.42 and ε₀ is 7.94, and 1/ε∞ − 1/ε₀, as a mean over directions, is 0.0585. The longitudinal polar modes that screen most lie between 37 and 49 meV.", "Electrons, at Γ: the conductivity mass is 0.24, and α uses ⟨√m⟩² = 0.23. Summed over the polar modes, α is 0.51, and with a mean phonon of 43 meV the length √(ħ/2mω) is 19.4 Å. The polaron is bound by 22.1 meV, and its mass is 0.26.", "Holes, at Γ: the conductivity mass is 1.9, and α uses ⟨√m⟩² = 2.2, over 2 bands. Summed over the polar modes, α is 1.57, and with a mean phonon of 43 meV the length √(ħ/2mω) is 6.3 Å. The polaron is bound by 69.3 meV, and its mass is 2.7. With the band's anisotropy, the coupling adds to the polaron's mass, to first order, as α = 1.85 would in a round band. The bands' mixing, which is left out, would make the polaron heavier. By direction and band, the masses run from about 0.36 to 17 or more, so one mass stands for them only roughly. The band is no ellipsoid, and by a rough estimate its warping could change the polaron's mass by over a fifth. So the polaron's mass counts as no value.", "Each band within 0.12 eV of an edge is calculated out to 0.4 Å⁻¹ from it, and interpolated smoothly between the calculated directions. The conductivity mass is from the carriers' mean squared speed in those bands, by Boltzmann's weights. Their kT is set to two fifths of the phonons' energy, so that a parabolic band's current would be carried at that energy.", "For the coupling and the range of masses, a band is taken as a parabola in each direction, which understates α and the polaron's mass where it flattens further out. Where it doesn't reach the phonons' energy, the parabola is fitted where it comes nearest to that, and is rough. In the coupling, a split-off band counts by its Boltzmann factor at 300 K, or is left out if it's over 0.04 eV away and flat in some direction. A polaron's mass is the conductivity mass times the factor that Feynman's whole solution gives for the ellipsoid that best fits its band."]}, "run_times": {"this_property": ["r²SCAN DFPT Γ-point phonons, permittivity and Born charges with their ground state (8 atoms, 5×5×5 k-mesh, 5×5×5 k-mesh for the density and further k-points of its own for the field's response): 29 s on 16 vCPUs (AMD EPYC).", "r²SCAN single point with band energies, 2 runs (8 atoms, 75 k-points): 13 s (bands at 49 k-points) and 72 s (bands at 169 k-points) on 4 vCPUs.", "Together these used 13 vCPU-minutes."]}}